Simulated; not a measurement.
{"formula": "Ca2IrPd3Sn4", "space_group": "P-4m2", "property": "Mössbauer parameters", "of": {"nucleus": "193Ir"}, "method": {"name": "r²SCAN", "program": "dft", "known_error": "These runs use's own PAW data, which differ from the ground state's."}, "notes": ["Spin–orbit coupling is left out, which can move the gradients at and beside Ir and Sn. In our tests it moved some heavy elements' by next to nothing, and Bi's in Bi₂Se₃ by over half."], "structure": {"cell": {"a": 4.392, "c": 11.335}, "sites": [["Ca", "2g", 0, 0.5, 0.2456], ["Ir", "1a", 0, 0, 0], ["Pd", "1b", 0.5, 0.5, 0], ["Pd", "2g", 0, 0.5, 0.6406], ["Sn", "1c", 0.5, 0.5, 0.5], ["Sn", "1d", 0, 0, 0.5], ["Sn", "2g", 0, 0.5, 0.8707]], "relaxed_in": "r²SCAN", "starting_structure": "a calculated one from the Alexandria database"}, "values": {"sites": {"Ir": {"isomer_shift_mm_per_s": -0.47, "quadrupole_splitting_mm_per_s": -0.56, "Vzz_1e21_V_per_m2": -3.63, "asymmetry": 0, "Vzz_axis": "along c"}}}, "ground_state": {"method": "r²SCAN", "program": "dft", "energy_above_hull_meV_per_atom": 36, "magnetic_order": "none"}, "notes_on_the_results": {"notes": ["The parameters are for atoms at rest. Velocities are for the γ ray of 73 keV. The splitting has the sign of eQVzz, for the ground level's tabulated quadrupole moment Q of +751 mb (Stone, IAEA, INDC(NDS)-0833, 2021).", "By Löwdin's projections in the DFT code, Ir's d orbitals hold 8.21 electrons, and dxy + dx²−y² − (dxz + dyz)/2 − dz² is −0.15, with z along the axis of Vzz. These counts move charge from anions to cations, so they compare only between sites with like neighbours, and to about 0.03 electron. A positive imbalance makes Vzz more positive, but uneven p orbitals, which aren't counted, often outweigh it.", "The isomer shift is against Ir metal, from the density at the nucleus by a straight line that is fitted to the measured shifts of 7 sites. So few sites make the known error itself unsure, and five of them are complex ions, which we calculated in salts of our own choice."]}, "run_times": {"this_property": ["r²SCAN single point with electric field gradients (10 atoms, 1,690 k-points): 98 s on 4 vCPUs (Intel Xeon).", "r²SCAN single point with electric field gradients on a coarser k-mesh as a check (10 atoms, 800 k-points): 98 s on 4 vCPUs (Intel Xeon).", "r²SCAN single point (10 atoms, 384 k-points): 42 s on 4 vCPUs (AMD EPYC).", "Together these used 16 vCPU-minutes."]}}